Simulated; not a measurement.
{"formula": "LiCu5F12", "space_group": "Cmmm", "property": "a calculation that gave no result", "of": {"calculation": "a sum over the Fermi surface"}, "method": {"name": "a sum over the Fermi surface, for the crystal as relaxed in r²SCAN", "program": "dft"}, "notes": ["The remaining notes are on the crystal's structure and ground state.", "Without a U, r²SCAN can turn an insulating oxide or halide with moments into a metal.", "r²SCAN can give a metal moments that are too large, or that the real one lacks, and can choose the wrong order."], "caution": "The crystal's structure or ground state is in some doubt; see the notes after the results.", "structure": {"cell": {"a": 6.709, "b": 6.803, "c": 8.804}, "sites": [["Li", "2a", 0, 0, 0], ["Cu", "2c", 0.5, 0, 0.5], ["Cu", "4k", 0, 0, 0.3284], ["Cu", "4l", 0, 0.5, 0.1639], ["F", "4h", 0.1857, 0, 0.5], ["F", "4i", 0, 0.3136, 0], ["F", "8n", 0, 0.3134, 0.3336], ["F", "8o", 0.1932, 0, 0.173]], "relaxed_in": "r²SCAN", "starting_structure": "a calculated one from the Materials Project"}, "ground_state": {"method": "r²SCAN", "program": "dft", "energy_above_hull_meV_per_atom": 17, "magnetic_order": "ferromagnetic", "kind_of_order_is_decided_in_this_method": false}, "notes_on_the_results": {"notes": ["The sums over the Fermi surface didn't settle. Its pockets are too small for the densest k-meshes that were used.", "The remaining notes are on the crystal's structure and ground state.", "Started from a learned potential's guess instead, DFT relaxes the crystal into another form, with space group P-1 and 10.91 Å³ per atom, which is 4 meV per atom lower.", "The magnetic order is undecided, since the lowest states are too close to rank with confidence."]}, "run_times": {"this_calculation": ["r²SCAN single point with band energies, 37 runs (18 atoms, 512 k-points, spin-polarised): from 18 s (bands at 222 k-points) to 1.7 min (bands at 389 k-points) on 16 vCPUs, summing to 33 min.", "BoltzTraP2, band interpolation and Boltzmann transport, 4 runs (18 atoms, 5 bands): from 2 s (80 irreducible k-points) to 10 s (1,168 irreducible k-points) on 4 vCPUs (AMD EPYC), summing to 18 s.", "BoltzTraP2, band interpolation and Boltzmann transport, 2 runs (18 atoms, 5 bands): 31 s (3,168 irreducible k-points) and 4.6 min (8,800 irreducible k-points) on 32 vCPUs.", "Together these used 12 vCPU-hours."]}}